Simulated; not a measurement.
{"material": "amorphous Sb₂₇In₉Se₅₄S₁₀", "nominal_atomic_percent": {"In": 9.0, "S": 10.0, "Sb": 27.0, "Se": 54.0}, "how_its_cells_were_made": "A learned potential (a NEP) cooled 6 melts of about 100 atoms (starting temperature 1200 K) at 2.1 K/ps, under 0.3 GPa, and another, PET-MAD, annealed them. VASP, in r²SCAN+rVV10 without spin, then relaxed each glass's atoms and volume at 0 K. The melts were cooled under a load, which was chosen to bring six trial glasses near their measured densities. So fast a quench leaves more disorder than a real glass has, and the composition may really crystallise or unmix.", "cell": "Number 4 of 4. One cell's values scatter about the glass's.", "atoms_in_the_cell": {"In": 9, "S": 10, "Sb": 27, "Se": 54}, "structure": {"method": "A learned potential's quench, last relaxed in r²SCAN+rVV10 by our DFT code.", "cubic_cell_side_angstrom": 14.391, "positions_angstrom": {"In": [[0.73, 1.13, 6.32], [1.41, 4.66, 4.67], [5.17, 12.09, 2.72], [4.55, 3.36, 6.67], [12.43, 7.88, 13.3], [3.24, 6.87, 7.53], [8.84, 1.05, 1.02], [1.34, 4.0, 8.81], [12.53, 0.1, 0.93]], "S": [[2.22, 7.8, 9.6], [13.13, 2.59, 6.16], [9.62, 8.36, 7.09], [7.67, 14.3, 10.69], [3.83, 13.64, 1.16], [6.26, 11.27, 11.3], [0.04, 1.58, 12.55], [0.99, 5.6, 6.91], [6.97, 5.47, 10.32], [8.88, 4.61, 0.79]], "Sb": [[5.64, 6.83, 11.83], [12.56, 8.28, 2.91], [12.69, 11.31, 11.78], [6.64, 14.04, 6.05], [4.17, 5.23, 1.41], [4.76, 9.13, 0.38], [9.19, 9.05, 10.87], [11.3, 4.34, 1.0], [5.18, 12.79, 13.38], [9.07, 2.81, 5.85], [4.14, 8.14, 3.98], [13.81, 11.89, 7.3], [10.81, 6.27, 7.22], [10.42, 12.7, 9.18], [5.59, 13.24, 9.77], [12.44, 2.55, 3.83], [13.4, 0.84, 10.4], [7.64, 2.15, 9.61], [14.21, 7.35, 9.5], [7.31, 7.46, 6.61], [5.1, 1.37, 1.42], [4.15, 9.97, 10.91], [4.63, 3.25, 12.34], [9.3, 12.13, 3.18], [4.95, 10.5, 7.02], [1.26, 13.87, 12.91], [8.98, 5.28, 11.87]], "Se": [[2.36, 9.17, 6.01], [10.43, 13.36, 5.08], [12.54, 10.93, 3.35], [9.04, 0.99, 7.73], [10.37, 8.05, 1.49], [3.2, 2.47, 14.36], [10.7, 5.73, 4.58], [7.7, 8.11, 12.9], [1.32, 1.42, 8.87], [4.03, 0.03, 11.53], [8.49, 6.35, 4.06], [8.91, 8.56, 3.24], [6.79, 9.61, 5.17], [11.08, 13.53, 11.56], [11.9, 5.34, 13.11], [10.2, 13.14, 0.91], [3.38, 11.71, 9.14], [5.59, 8.42, 8.63], [6.09, 4.97, 13.73], [3.96, 4.4, 8.98], [14.0, 0.74, 2.9], [7.37, 13.9, 3.02], [0.98, 13.06, 5.67], [6.64, 10.81, 0.95], [2.24, 6.57, 2.95], [7.01, 11.85, 7.93], [12.96, 8.74, 6.45], [6.74, 1.14, 13.82], [0.38, 12.97, 10.52], [2.71, 2.4, 4.98], [0.33, 8.3, 5.0], [10.59, 9.82, 12.97], [11.75, 10.97, 5.56], [14.0, 8.6, 0.85], [6.52, 2.42, 5.15], [3.09, 11.14, 13.15], [9.69, 2.9, 10.99], [8.28, 3.23, 2.41], [10.5, 6.86, 10.35], [13.86, 12.51, 14.31], [5.86, 7.19, 1.97], [2.91, 5.22, 11.97], [8.62, 4.71, 7.55], [4.44, 12.84, 5.09], [2.46, 6.22, 14.09], [14.31, 8.74, 11.71], [4.81, 5.83, 5.65], [11.72, 10.44, 9.38], [14.02, 4.94, 10.45], [11.1, 2.0, 14.15], [12.33, 13.95, 7.81], [4.98, 0.62, 7.9], [3.21, 10.08, 2.28], [13.8, 4.64, 3.07]]}}, "density": {"method": "The volume that VASP's r²SCAN+rVV10 gave after the learned potential's quench.", "known_error": "It was about 4% under the measured density in 32 chalcogenide glasses and films.", "g_per_cm3": 4.96}, "thermal_conductivity": {"method": "Calculated by the harmonic theory of Allen and Feldman, in r²SCAN+rVV10 without spin, by our plane-wave PAW DFT code. That relaxed the cell's atoms again at its volume, to 0.003 eV/Å, and found its force constants by perturbation theory, at 300 eV and Γ. They were interpolated to 4×4×4 wavevectors. The long-ranged forces of the Born charges are left out in this cell, where the filled and empty levels at that k-point, which may be a defect's, lie within 0.5 eV, and the levels there are smeared by 0.05 eV. A mode's diffusivity sums its couplings to the others by the heat flux, and we gave that sum's delta function a Gaussian's standard deviation of 0.38 meV, which is four spacings of the lower half of the modes. The modes have Bose–Einstein statistics, and the structure is frozen at every temperature. Anharmonicity, the long free paths of sound waves, any electrons' heat and a film's interfaces are left out.", "known_error": "It usually reads low, and it failed its check on changes. For about 35 chalcogenide glasses and films at room temperature, it gave a median of about 0.75 of the measured value, and 0.6 to 1.15 for eight in ten. Most bulk selenides read about 0.7, as did Ge₂Sb₂Te₅, the best-measured film, while one laboratory's films and two Te-rich glasses mostly read high. It followed the changes among bulk Ge–Ga–Se glasses, but among like tellurides it did worse than assuming none. Other temperatures are unchecked, and many such glasses soften or crystallise below 600 K.", "at_300_k_w_per_m_k": 0.168, "along_x_y_and_z_at_300_k_w_per_m_k": [0.134, 0.19, 0.18], "by_temperature_w_per_m_k": {"100 K": 0.15, "150 K": 0.16, "200 K": 0.165, "250 K": 0.167, "300 K": 0.168, "400 K": 0.169, "500 K": 0.17, "600 K": 0.17}}, "notes_on_the_results": {"remarks": ["4 of the 6 melts showed Bragg peaks at first, and ended amorphous only when cooled again, faster.", "2 of the 6 melts ended with crystallites or stacked layers, and are left out."]}, "run_times": ["r²SCAN+rVV10 relaxation, perturbation theory and Allen–Feldman sums in our DFT code (100 atoms): 843 s on 16 vCPUs (AMD EPYC)."]}